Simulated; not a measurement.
{"formula": "C13H13ClN4O6", "space_group": "P-1", "property": "refractive index and optical absorption", "method": {"name": "r²SCAN+rVV10 by independent particles, moved to HSE06's gap, without excitons, local fields, phonons or spin–orbit coupling", "program": "dft", "known_error": "In our tests on three crystals of molecules or rare-gas atoms the refractive index was 6 to 9% too high, partly because their relaxed cells are denser than the measured ones."}, "notes": ["Local fields, which are strong in a molecule or a molecular ion, would lower the index most along its bonds, and can halve the birefringence, though they hardly changed a carbonate's.", "The onsets rest on HSE06's gap, which is too narrow in such crystals, and leave out excitons, which lower a real edge and so take back much of that error, or reverse it. In our two tests, that gap lay 0.3 and 0.4 eV above the measured edge of absorption.", "Coordinates of k are in the reciprocal axes of the conventional cell.", "The remaining notes are on the crystal's structure and ground state.", "In a crystal of molecules, the gap in r²SCAN+rVV10 was typically 35 to 45% narrower than by G₀W₀ in our tests."], "caution": "Some of these results are doubtful; see the notes after them.", "structure": {"cell": {"a": 8.291, "b": 8.517, "c": 10.468, "alpha": 76.2, "beta": 89.94, "gamma": 92.05}, "sites": [["C", "2i", 0.0302, 0.291, 0.133], ["C", "2i", 0.0287, 0.6679, 0.5559], ["C", "2i", 0.1226, 0.8532, 0.6814], ["C", "2i", 0.1619, 0.0721, 0.2674], ["C", "2i", 0.1709, 0.1193, 0.7474], ["C", "2i", 0.2036, 0.0186, 0.6643], ["C", "2i", 0.213, 0.7176, 0.7728], ["C", "2i", 0.2495, 0.2704, 0.7273], ["C", "2i", 0.2848, 0.2452, 0.0778], ["C", "2i", 0.2936, 0.111, 0.1844], ["C", "2i", 0.3183, 0.0681, 0.5637], ["C", "2i", 0.3607, 0.321, 0.6253], ["C", "2i", 0.3956, 0.2193, 0.5437], ["H", "2i", 0.0067, 0.6727, 0.4529], ["H", "2i", 0.0842, 0.3607, 0.3883], ["H", "2i", 0.118, 0.5775, 0.5936], ["H", "2i", 0.083, 0.0841, 0.8267], ["H", "2i", 0.1392, 0.532, 0.9423], ["H", "2i", 0.1532, 0.9726, 0.3537], ["H", "2i", 0.2218, 0.3486, 0.7914], ["H", "2i", 0.347, -0.0127, 0.5018], ["H", "2i", 0.3863, 0.2825, 0.0106], ["H", "2i", 0.3997, 0.0392, 0.2017], ["H", "2i", 0.4215, 0.439, 0.6101], ["H", "2i", 0.4852, 0.4652, 0.184], ["H", "2i", 0.4829, 0.2572, 0.4641], ["O", "2i", 0.0929, 0.6501, 0.162], ["O", "2i", 0.0914, 0.8271, 0.5581], ["O", "2i", 0.2623, 0.7365, 0.3157], ["O", "2i", 0.3106, 0.4913, 0.256], ["O", "2i", 0.3622, 0.7421, 0.102], ["O", "2i", 0.4087, 0.5573, 0.8493], ["N", "2i", 0.0319, 0.1629, 0.2393], ["N", "2i", 0.1129, 0.6393, 0.8754], ["N", "2i", 0.1548, 0.3351, 0.0518], ["N", "2i", 0.3581, 0.686, 0.7517], ["Cl", "2i", 0.2568, 0.6578, 0.2081]], "relaxed_in": "r²SCAN+rVV10", "starting_structure": "a measured one from the Crystallography Open Database"}, "values": {"refractive_index_at_long_wavelengths": 1.74, "electronic_permittivity": 3.04, "refractive_index_at_589_nm": 1.79, "refractive_index_at_589_nm_by_polarisation": {"at 33° from c": 1.65, "at 35° from b": 1.8, "at 26° from a": 1.92}, "birefringence_at_long_wavelengths": 0.24, "birefringence_at_589_nm": 0.276, "abbe_number": 19, "onset_of_direct_absorption_at_1_per_μm_eV": 3.42, "onset_above_band_gap_eV": 0.03, "onset_of_direct_absorption_at_10_per_μm_eV": 3.46, "direct_absorption_at_589_nm_per_μm": 0, "efficiency_of_an_ideal_solar_cell_0.5_μm_thick_by_direct_absorption_percent": 1.0}, "ground_state": {"method": "r²SCAN+rVV10", "program": "dft", "energy_above_hull_meV_per_atom": 518, "magnetic_order": "none"}, "notes_on_the_results": {"notes": ["Every transition is moved up by 0.91 eV, which makes the least direct gap 3.42 eV, as in HSE06. The band gap in HSE06 is 3.39 eV, and without phonons nothing is absorbed between the two.", "The transition across r²SCAN+rVV10's least direct gap, at a point near k = (0.41, 0.46, 0.53), is weak: its Kane energy 2|p|²/m is 0.07 eV, as a mean over polarisations. The first transition at that point whose mean Kane energy is 1 eV or more lies 1.04 eV higher. But absorption is strong just above that gap, so the transition across the least direct gap doesn't describe the edge.", "Some polarisation reaches 1 per μm at 3.42 eV, but from 3.69 to 3.97 eV none does, and only at 4.01 eV do they all. The first polarisation lies at 50° from a and the last at 34° from b, 21° apart. In between, the strongest absorption falls back to 0.00 per μm, at 3.83 eV.", "Up to 10 eV, the mean ε₂, smoothed by 0.1 eV, has 7 peaks, of which the lowest in energy and the most prominent are 0.92 at 3.5 eV, 2.9 at 4.6 eV, 1.7 at 5.3 eV and 4.9 at 6.3 eV.", "A weaker band lies below the main absorption, and the onset at 1 per μm may be either's.", "The remaining notes are on the crystal's structure and ground state.", "The crystal's relaxation moved far from the starting structure.", "Its volume ends 6% smaller and its cell's c ends 10% shorter than in the measured structure from which it began. The calculation leaves out thermal and zero-point expansion."]}, "run_times": {"this_property": ["HSE06 single point with band energies (74 atoms, 12 k-points, bands at 8 k-points): 54 s on 32 vCPUs (Intel Xeon).", "r²SCAN+rVV10 single point with independent-particle optics (74 atoms, 24 k-points, 304 bands, k·p interpolation between the k-points): 76 s on 16 vCPUs (Intel Xeon).", "r²SCAN+rVV10 single point with independent-particle optics (74 atoms, 24 k-points, 1 k-point for the optics, 103 empty bands): 55 s on 16 vCPUs (Intel Xeon).", "Together these used 64 vCPU-minutes."]}}